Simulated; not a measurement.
{"formula": "Ca2IrGe2", "space_group": "C2/m", "property": "plasma frequency and Fermi velocity", "method": {"name": "r²SCAN", "program": "The DFT code and BoltzTraP2 26.3.1", "known_error": "In our tests on 28 metals, its plasma frequencies missed the measured ones by 13% in the median and were mostly too high, most of all in the magnets Fe and FeSn, at 1.7 and 2.6 times the measured."}, "notes": ["BoltzTraP2 interpolated the bands from 295 irreducible k-points. The sums over the Fermi surface are at 300 K, without spin–orbit coupling. The plasma frequency is Drude's, unscreened. All electrons are taken to have one mean free path λ, which isn't calculated. Correlations that make electrons heavier are left out."], "structure": {"cell": {"a": 10.996, "b": 4.326, "c": 10.36, "beta": 119.57}, "sites": [["Ca", "4i", 0.0053, 0, 0.1761], ["Ca", "4i", 0.1838, 0, 0.6091], ["Ir", "4i", 0.2757, 0, 0.1288], ["Ge", "4i", 0.3481, 0, 0.937], ["Ge", "4i", 0.4935, 0, 0.6226]], "relaxed_in": "r²SCAN", "starting_structure": "a calculated one from the Open Quantum Materials Database"}, "values": {"plasma_frequency_eV": 2.84, "rms_fermi_velocity_1e5_m_per_s": 4.3, "resistivity_times_mean_free_path_1e-16_ohm_m2": 27.7, "lowest_plasma_frequency_eV": 1.87, "highest_plasma_frequency_eV": 3.84, "resistivity_times_mean_free_path_along_best_axis_1e-16_ohm_m2": 15.5, "resistivity_times_mean_free_path_along_worst_axis_1e-16_ohm_m2": 60.6}, "ground_state": {"method": "r²SCAN", "program": "dft", "energy_above_hull_meV_per_atom": 0, "magnetic_order": "none"}, "notes_on_the_results": {"notes": ["The plasma frequency is 3.84 eV along b, 2.45 at 15° from the normal to the bc plane and 1.87 at 15° from c, with a root mean square of 2.84. On their own k-mesh, these sums have 0.36 states per eV and atom at the Fermi level.", "The resistivity times λ is 15.5 × 10⁻¹⁶ Ω m² along b, 36.9 at 13° from the normal to the bc plane and 60.6 at 13° from c, with a harmonic mean of 27.7."]}, "run_times": {"this_property": ["r²SCAN single point with band energies, 3 runs (10 atoms, 240 k-points): from 16 s (bands at 124 k-points) to 25 s (bands at 320 k-points) on 16 vCPUs (AMD EPYC), summing to 61 s.", "BoltzTraP2, band interpolation and Boltzmann transport, 2 runs (10 atoms): 3 s (6 bands, 124 irreducible k-points) and 4 s (5 bands, 295 irreducible k-points) on 4 vCPUs (AMD EPYC).", "Together these used 17 vCPU-minutes."]}}